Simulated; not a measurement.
{"formula": "MnPO4", "space_group": "P-1", "property": "orbital make-up of the electronic states", "method": {"name": "r²SCAN+U (U = 1.7 eV on Mn), with Löwdin's projections of the states", "program": "our DFT code", "known_error": "In our tests on eleven compounds of Cr to Ni, VASP's U, which acts on other orbitals than our DFT code's, gave the d states 1 to 9 points more of the valence edge, in one made the lowest empty state another band's, and moved the d states' centre up by up to 0.4 eV and the anion's p down by up to 0.6 in the five where those were compared, while another choice of orbitals often changes a share by 10 to 60% of itself."}, "notes": ["Our DFT code projects the states on free atoms' orbitals, made orthogonal by Löwdin's method, and our own script averages over energy, so counts and shares are approximate.", "A shell's centre is the mean energy of the middle 80% of its filled states, over all its element's atoms, and its marks are the means around their 10% and 90% points. Its count includes its share of the bonds, so a formally empty shell has one too.", "What a shell has below the lowest energy that is counted, as in the 2s bands of N, O and F, is left out, so its count can be short.", "Energies are from the valence-band top, and states are counted down to −12 eV. A shell may have gaps between its marks, so its centre is a mean and needn't be a level. Weight in a distant band can pull a mark far out, and the centre too.", "The U lowers the filled states of the shell that it acts on and raises the empty ones, so these figures depend on its size.", "The shares of the highest filled and the lowest empty state are means over any states that are degenerate with them. Those within 0.3 eV can differ, since a flatter band nearby can outweigh that state.", "The rest of the states lies in shells that aren't named, such as most elements' outer s, or in no orbital, as between the atoms. Most metals' empty p shells aren't projected on, so their neighbours' counts and shares take in part of that weight.", "The remaining notes are on the crystal's structure and ground state.", "In our tests on oxides, the gap in r²SCAN with a U missed measured ones by 0.5 eV on average, and was about as often too wide as too narrow.", "r²SCAN+U can choose the wrong magnetic order, or give one to a crystal that really has none."], "caution": "The crystal's structure or ground state is in some doubt; see the notes after the results.", "structure": {"cell": {"a": 5.018, "b": 5.111, "c": 6.147, "alpha": 79.04, "beta": 88.83, "gamma": 73.01}, "sites": [["Mn", "2i", 0.133, 0.2671, 0.2028], ["P", "2i", 0.2895, 0.1432, 0.715], ["O", "2i", 0.1225, 0.3483, 0.8686], ["O", "2i", 0.1963, 0.8851, 0.7489], ["O", "2i", 0.2468, 0.3115, 0.4784], ["O", "2i", 0.4005, 0.9249, 0.2124]], "relaxed_in": "r²SCAN+U (U = 1.7 eV on Mn)", "starting_structure": "a calculated one from the Alexandria database"}, "values": {"filled_shells": {"Mn 3d": {"electrons_per_atom": 4.9, "centre_eV": -3.39, "lower_mark_eV": -6.2, "upper_mark_eV": -0.8}, "P 3p": {"electrons_per_atom": 1.0, "centre_eV": -5.49, "lower_mark_eV": -7.0, "upper_mark_eV": -2.5}, "O 2p": {"electrons_per_atom": 5.0, "centre_eV": -3.33, "lower_mark_eV": -6.9, "upper_mark_eV": -0.8}}, "shares_within_0.3_eV_of_the_valence_band_top_percent": {"O 2p": 67, "Mn 3d": 29, "P 3p": 1, "the rest": 4}, "shares_within_0.3_eV_of_the_conduction_band_bottom_percent": {"Mn 3d": 59, "O 2p": 31, "P 3p": 2, "the rest": 9}, "shares_of_the_highest_filled_state_percent": {"O 2p": 66, "Mn 3d": 31, "the rest": 3}, "shares_of_the_lowest_empty_state_percent": {"Mn 3d": 62, "O 2p": 26, "P 3p": 2, "the rest": 10}}, "ground_state": {"method": "r²SCAN+U", "program": "our DFT code", "energy_above_hull_meV_per_atom": 40, "magnetic_order": "antiferromagnetic"}, "notes_on_the_results": {"notes": ["The remaining notes are on the crystal's structure and ground state.", "The crystal lies 40 meV per atom above another structure of this formula, one built by analogy with a form of MnAsO₄, in space group P2_1/c.", "The electrons with a U may settle in several states, and this is the lowest that a search found in this cell."]}, "run_times": {"this_property": ["Our DFT code, r²SCAN+U single point with density of states (12 atoms, 144 k-points, 1,296-point k-mesh for the density of states, spin-polarised): 95 s on 16 vCPUs (AMD EPYC)."]}}